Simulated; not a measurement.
{"formula": "ZnMoTeO6", "space_group": "P2_12_12", "property": "point defect", "of": {"defect": "Sb on Te's site"}, "method": {"name": "r²SCAN+rVV10 supercell at one k-point, searched from several starting structures in PBEsol, corrected for its size, and set against HSE06's band edges", "program": "VASP 6.6.1, with our DFT code for the band edges and the permittivity, and pydefect 0.10.1 for the correction", "known_error": "Twenty donors' levels were 0.15 eV from measured ones on average, but the seven deeper than 0.1 eV were 0.4 off and the worst 1.4; formation energies were 0.5 eV off for Schottky and Frenkel pairs, nearly all in halides, and a like calculation of neutral oxygen vacancies was 0.8 eV off."}, "notes": ["Charges from +1 to −1 were calculated, in a supercell of 72 atoms whose images lie 10.3 Å apart. There, at one mean-value k-point, away from Γ, VASP relaxed eight defect structures with PBEsol, and then, with r²SCAN+rVV10, the best at each charge that the defect held. A relaxation stops, often at its first step in the second functional, once it is predicted to gain under 4 meV more in the first or 8 meV in the second, and that gain is counted. One that runs out of steps may have up to 50 meV left. The size correction (after Kumagai and Oba) uses a static permittivity of 7 to 23 by axis.", "Only the nearest neighbours are listed, so longer bonds may be left out. In such a compound of Mo, HSE06's gap may be too wide as well as too narrow, and the levels' depths err with it. The edges' error also passes into the formation energies of charged states, and of those with a shallow or localised carrier.", "The remaining notes are on the crystal's structure and ground state.", "In a wide-gap oxide of Ti, V, Nb, Ta, Mo or W, the gap in r²SCAN+rVV10 is typically 0 to 15% below the measured edge of absorption, by our tests."], "values": {"host_band_gap_eV": 4.13, "stable_charges": [1, -1], "transition_levels": [{"charges": "+1/-1", "above_valence_band_eV": 1.98, "below_conduction_band_eV": 2.15}], "formation_energy_with_fermi_level_at_valence_band_top_eV": {"+1": -0.54, "-1": 3.41}, "formation_energy_with_fermi_level_in_mid_gap_eV": 1.35, "growth_for_these_energies": {"favours_the_defect": "most", "chemical_potentials_from_elements_at_0_K_eV": {"Sb": -1.45, "Te": 0.0}, "in_equilibrium_with": ["the phases into which the crystal would decompose, in its place", "elemental Te", "solid TeO₂ from the Materials Project", "solid ZnMoO₄ from the Materials Project", "solid MoTe₂O₇ from the Materials Project", "solid ZnSb₂O₆ from the Materials Project"]}}, "structure": {"cell": {"a": 5.019, "b": 5.241, "c": 8.812}, "sites": [["Zn", "2a", 0, 0, 0.0237], ["Mo", "2b", 0, 0.5, 0.6892], ["Te", "2b", 0, 0.5, 0.2478], ["O", "4c", 0.1523, 0.2845, 0.5721], ["O", "4c", 0.2238, 0.6745, 0.1072], ["O", "4c", 0.2367, 0.1772, 0.2068]], "relaxed_in": "r²SCAN+rVV10", "starting_structure": "a measured one from the Crystallography Open Database"}, "ground_state": {"method": "r²SCAN+rVV10", "program": "our DFT code", "energy_above_hull_meV_per_atom": 13, "magnetic_order": "none"}, "notes_on_the_results": {"notes": ["Aligned by the mean electrostatic potential, HSE06's valence-band top lies 0.55 eV below r²SCAN+rVV10's, and its conduction-band bottom 0.33 eV above r²SCAN+rVV10's, whose gap is 3.25 eV with the supercell's settings. These values leave out spin–orbit coupling, which narrows the ground state's gap by 0.03 eV. Unless it is said below, a deep level stays put while those edges move, so its depth changes by that edge's shift.", "The level (+1/−1) takes more than one electron at once (negative U), and there the charge 0 lies 0.21 eV higher with its hole self-trapped (and its self-interaction taken out).", "At a charge of −1, it has 4 O at 2.00 to 2.18 Å, where Te had 4 O at 1.91 to 2.10 Å. At a charge of +1, it has 6 O at 1.95 to 2.08 Å, where Te had 4 O at 1.91 to 2.10 Å, and 4 O atoms have moved 0.6 to 0.8 Å towards the defect's site.", "These energies put the crystal 13 meV per atom above its competing phases of other formulas, which is within the functional's error, so it is taken as level with them, which narrows the chemical potentials' range or fixes them.", "The following capture's numbers are only for information, and aren't settled, since one of its two states is never stable. At a charge of 0 the defect can capture an electron from the conduction-band bottom, which frees 2.36 eV. The atoms then move, by 2.6 amu^½ Å in mass-weighted distance, and give 0.80 eV to phonons, so the emission peaks at 1.55 eV. Of that relaxation, 0.30 eV is the correction for the cell's size, mostly for the ions' polarisation beyond it. The motion and its forces are only those within the cell. By the forces that set off that motion, the phonons' mean energy is 66 meV, and so the Huang–Rhys factor is 12. That makes the band 0.54 eV wide at half its height in the cold, and 0.59 eV at 300 K. The two states' parabolas cross 0.75 eV up, which is the classical barrier to capture without light. Any error in HSE06's gap passes into these energies. This capture is at the level (0/−1), 1.77 eV above the valence-band top and 2.36 eV below the conduction-band bottom. That isn't among the levels above, since the state at a charge of 0 misses being stable by 0.21 eV where it comes nearest. In that state the hole traps itself. 34% of its orbital is on one Sb, with 28% in all on four O nearby. The Sb's 4 bonds to O, of 2.00 to 2.18 Å, shorten by between 0.05 and 0.11 Å. Farther out, two O at 2.80 Å move most, by 0.20 Å.", "With the Fermi level at the valence-band top, the formation energy is 1.64 eV at a charge of 0. By these runs that charge is never stable.", "O₂ is taken as no richer than at 1000 K and 1 bar, and all else is at 0 K. With the Fermi level less than 0.54 eV above the valence-band top, or less than 0.72 eV below the conduction-band bottom, its energy is below zero, so it would form until it had pushed the Fermi level back."]}, "run_times": {"this_property": ["Our DFT code, r²SCAN single point, 2 runs (18 atoms): 11 s (48 k-points) and 30 s (150 k-points) on 4 vCPUs (Intel Xeon 6975P-C).", "Our DFT code, r²SCAN single point with band energies (18 atoms, 48 k-points, bands at 71 k-points): 10 s on 16 vCPUs (AMD EPYC).", "Our DFT code, r²SCAN single point with band energies, 3 runs (18 atoms): from 12 s (48 k-points, bands at 17 k-points) to 40 s (48 k-points, bands at 46 k-points) on 4 vCPUs (Intel Xeon), summing to 71 s.", "Our DFT code, HSE06 single point with band energies (18 atoms, 24 k-points, bands at 7 k-points): 1.7 min on 16 vCPUs (AMD EPYC).", "Our DFT code, r²SCAN DFPT Γ-point phonons, permittivity and Born charges with their ground state (18 atoms, 48 k-points, further k-points of its own for the field's response): 4.5 min on 4 vCPUs (Intel Xeon Platinum 8488C).", "pydefect, finite-size charge corrections, 14 runs: 2 to 3 s each on 4 vCPUs (Intel Xeon), summing to 29 s.", "Its runs, timed or not, include those on the perfect crystal, and any on an element, but not those behind its hull of competing phases."]}}